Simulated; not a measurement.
{"formula": "Rb2Cr2UTe6", "space_group": "C2/m", "property": "magnetic ordering temperature, exchange couplings and magnons", "method": {"name": "r²SCAN+rVV10 fit to collinear orders' energies, with a classical Monte Carlo", "program": "The DFT code and UppASD 6.0.2", "known_error": "On insulators in our tests, it came within a quarter of the measured ordering temperature for 8 of 17, and was mostly too high."}, "notes": ["These values belong to the calculated collinear order, which may well not be the real one, and another order would have others.", "The couplings are from the energies of collinear orders, with the relaxed crystal held. 20 runs were made, in cells of up to 22 atoms. The k-meshes have 24 to 48 points.", "The Curie–Weiss temperature is much rougher than an ordering temperature, and can have the wrong sign where couplings compete.", "For Cr, Mn, Fe and Ni, r²SCAN's couplings are about 1.2 to 2.2 times too strong (judging by Alaei et al., arXiv:2504.15764). Classical spins order too low, which partly hides that in the temperature.", "The remaining notes are on the crystal's structure and ground state.", "A partly filled 5f shell has several states in r²SCAN, and a calculation can end in one that is up to 0.1 eV per atom above the lowest, with another gap and another ranking of the magnetic orders.", "The ground state's moments on uranium are the spins alone, without the orbital moments that spin–orbit coupling brings. The real moments on uranium, and their order, may be quite different, or they may vanish.", "The ground state's two gaps alone don't show whether spin–orbit coupling has inverted the bands.", "r²SCAN+rVV10 can choose the wrong magnetic order, or give one to a crystal that really has none."], "caution": "Some of these results are doubtful; see the notes after them.", "values": {"curie_temperature_K": null}, "structure": {"cell": {"a": 7.051, "b": 12.534, "c": 8.924, "beta": 104.19}, "sites": [["Rb", "4g", 0, 0.1568, 0], ["Cr", "4h", 0, 0.3338, 0.5], ["U", "2c", 0, 0, 0.5], ["Te", "4i", 0.3075, 0, 0.3128], ["Te", "8j", 0.2363, 0.1808, 0.6853]], "relaxed_in": "r²SCAN+rVV10", "starting_structure": "a calculated one from the Alexandria database"}, "ground_state": {"method": "r²SCAN+rVV10", "program": "dft", "energy_above_hull_meV_per_atom": 31, "magnetic_order": "ferromagnetic", "kind_of_order_is_decided_in_this_method": false}, "notes_on_the_results": {"notes": ["Because of the f moments of U, none of the figures below is given as a value.", "They are fitted to E = −Σ J e·e over pairs of unit vectors, so a positive J favours parallel spins. There are 11 couplings, out to 8.9 Å, which take in those of longer bonds. Of the couplings, 4 are too small to tell from none, and taken as none. The fit misses the energies by 0.55 meV per spin, where those energies span 62 meV per spin. The spins are Cr 3.0 and U 2.0 μB, by the orders' net moments. Spin–orbit coupling is left out, and the functional describes the f moments of U badly, so what follows may be far from the truth.", "The chief couplings in meV, each with the first atom's number of such neighbours: Cr–U +17.7 (2 at 4.10 Å), +11.4 (1 at 4.18 Å), −0.5 (2 at 8.20 Å); Cr–Cr +8.3 (2 at 4.10 Å), +8.5 (1 at 4.17 Å), −0.7 (4 at 7.19 Å), +2.6 (2 at 8.19 Å).", "All of one atom's couplings add up to: Cr +73.4, U +91.5 meV.", "In the model this order is stable against every small turn, so no spiral, canting or other order lies lower.", "In a classical Monte Carlo (UppASD) it orders at 143 K, against 310 K in mean field. In one direction its order has next to no stiffness, since its layers or chains are hardly coupled or since couplings cancel, and a lone layer or chain of such spins never quite orders. So the Monte Carlo's figure is only an estimate: the temperature at which the order spreads across the finite sample that was simulated, or across one of its layers. Whether and where the real crystal orders would depend on its anisotropy and on quantum fluctuations, which are left out. The Curie–Weiss temperature is +281 K for these classical spins.", "Magnons, by UppASD's linear spin-wave theory without anisotropy: their band is 122 meV wide, and some spins twist almost freely, at least in one direction, so no stiffness is given for the long waves.", "With the same couplings, quantum spins that all had one S would have mean-field and Curie–Weiss temperatures (S + 1)/S times as large as these classical ones. But the model's moments differ in size, and if the real spins do too, no such factor holds.", "The remaining notes are on the crystal's structure and ground state.", "The magnetic order is undecided, since the lowest states are too close to rank with confidence.", "Calculated moments can open a gap as narrow as this crystal's in one that is really a metal, as r²SCAN's do in TaSe₂, though a real gap may also be wider."]}, "run_times": {"this_property": ["r²SCAN+rVV10 single point, 20 runs (spin-polarised): from 14 s (11 atoms, 48 k-points) to 2.7 min (22 atoms, 24 k-points) on 16 vCPUs, summing to 15 min.", "UppASD, classical Heisenberg Monte Carlo temperature scan with the model's ground state and spin waves (3 spins and 19 couplings per cell, supercells of some thousands of spins): 34 s on 16 vCPUs (AMD EPYC).", "Together these used 4.2 vCPU-hours."]}}